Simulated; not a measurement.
{"reaction": "[CdCl₃(H₂O)₃]⁻ + Cl⁻ ⇌ [CdCl₄]²⁻ + 3 H₂O", "what": "Binding of Cl⁻, to give Cd(II) with 4 × chloride, at a net charge of −2", "ligand": {"name": "chloride", "as_a_neutral_molecule": "HCl", "SMILES_without_its_movable_protons,_and_with_its_donors_numbered": "[Cl-:1]"}, "about": "An equilibrium in water at 25 °C and infinite dilution, of the sort that decides what wet etches, cleans and polishes dissolve and keep in solution. A complex here has one central atom, and is given in its lowest form found, with whatever number of bound waters that has. Ions and ligands are crossed to fill series, so many of these species would really precipitate, polymerise or react further, or form too slowly to be seen, and none of that is considered.", "series": ["Binding of Cl⁻, to give M(II) with 4 × chloride, at a net charge of −2", "Binding of L, with a charge of −1, to give Cd(II) with 4 × L, at a net charge of −2", "Binding of Cl⁻, to give Cd(II) with n × chloride, at a net charge of +2 − n"], "method": {"solvent": "There are two models of the water, both inside a continuum. The fuller one gives each solute 12 explicit outer waters, beyond any that are bound to its centre. The other has no outer waters. The continuum has no hydrogen bonds, and hydrates small or highly charged ions too weakly, so without outer waters a reaction that neutralises charge is often too favourable by many powers of ten.", "structures": "The learned potential OrbMol-v2, with a cheap continuum and corrections from DFT, searched the number of bound waters, the donors, the protons' places, the shape and the conformation. The lowest forms were then relaxed in B3LYP-D4 by PySCF, in C-PCM water with SMD's radii, with def2-SVP on H to F, def2-TZVP on heavier atoms (less the main groups' f functions), and diffuse functions on N, chalcogens and halogens. They were ranked by their free energy in ωB97M-V, the main method, less 8 kJ/mol for each bound water, which is our estimate of its gain from outer waters. The lowest was given outer waters, as were any close second and any likely form with one or two more bound waters, which may last only among outer ones. The lowest of those was then taken, by that method and the potential's vibrations, or by DFT's own where those were in doubt. It's used in every method. The model with no outer waters uses the form from which that cluster was begun, which needn't be its own lowest. Except under its clusters, a species is described below as it is with no outer waters.", "outer_waters": "The learned potential searched about 250 arrangements of the outer waters on that form, and B3LYP-D4 relaxed the whole of the likeliest cluster in which the solute keeps its protons and ligands. Its vibrations are from one-sided differences of DFT's forces, less the potential's estimate of their anharmonic error. A solute X has the chemical potential of X(H₂O)₁₂, less that of (H₂O)₁₂ at a twelfth of the liquid's concentration. One minimum so stands for the liquid's many arrangements. Bound waters may come off as it relaxes, which leaves more than 12 outer ones, and those further ones are subtracted at water's own chemical potential. The solute's conformation isn't searched again among the waters, so it may keep an inner hydrogen bond that they would really open. A free ligand, or an ion with only water's ligands, usually has the mean of two or three independent searches. Any CCSD(T) value with outer waters is ωB97M-V's, plus what CCSD(T) changes in the reaction without them, in which each proton is for this counted as H₃O⁺ less H₂O. There is none if a species has another form among the waters.", "free_energies": "All methods share the terms for nuclear motion: a rigid rotor with B3LYP-D4's unscaled harmonic vibrations, from differences of its forces, with Grimme's free-rotor entropy for modes under about 100 cm⁻¹. Small imaginary wavenumbers, which waters' nearly free turns often give, count as real. The terms include the spin's multiplicity and the symmetry number, which for a complex and its clusters is that of its donors on the nearest ideal polyhedron, halved if it's chiral and its ligand isn't. A linear complex has the whole molecule's, if that is larger. Other forms, conformers and orbital degeneracy aren't counted. Solutes are at 1 mol/L, and water is the pure liquid.", "energies": "Final energies are single points by PySCF, in the def2-TZVPD basis with density fitting, in SMD's continuum of water at 25 °C, with SMD18's radii for Br and I and at least 2 Å for each metal. Elements past Kr have def2's scalar-relativistic core potentials, and there is no other relativity, no spin–orbit coupling and no counterpoise correction. The second continuum is C-PCM, with 1.2 times the van der Waals radii (1.32 Å for H, and at least 2.4 Å for metals) and no surface tensions. The values in a vacuum are on the same structures. There most ions with two or more negative charges don't bind their last electrons, which only the basis holds in. CCSD(T) is a composite estimate of its basis limit in a vacuum, with ωB97M-V's solvation energy added: Hartree–Fock in quadruple zeta, MP2's correlation extrapolated from triple and quadruple zeta (both by PySCF), and Psi4's DLPNO-CCSD(T) less its local MP2 in triple zeta, with its normal cut-offs, but for a tight one on pairs and looser ones on triples. The bases are jun-cc-pV(n+d)Z for H, B to F and Al to Cl, cc-pwCVnZ for the d block, and aug-cc-pwCVnZ less its highest diffuse shell for the heavier p block, with core potentials from Cu on. The d block's outer cores and the heavier p block's d shells are correlated, and other cores are frozen. On 14 small reactions of ours, the local approximation was 0.014 eV (0.6% of their mean size) from canonical CCSD(T) on average, and at most 0.04 eV (3%), and bound every complex a little too weakly.", "water": "With outer waters, a water molecule's chemical potential is the step from (H₂O)₁₂ to (H₂O)₁₃, by the means of about 16 searches of each. Without them, it's that of one molecule in the continuum, at 55.34 mol/L.", "properties": "Charges, spins and Wiberg's bond orders are of ωB97M-V's orbitals in SMD, in intrinsic atomic orbitals that are built on the free atoms' Hartree–Fock orbitals. The frontier levels are that calculation's too, where the lowest empty one is often a diffuse state, and the dipole is about the centre of mass.", "tests": "Of 464 species that were searched again with twice the starts, 13 came out over 14 kJ/mol lower with outer waters, which is 2.5 powers of ten in a constant, and 13 as much higher. The largest fall was 25 kJ/mol. Of 925 searches of outer waters on ions that had several, 1 ended over 25 kJ/mol above their middle one, or the lower of two. Such a stray is left out, but wouldn't be noticed in a complex with a ligand, which nearly always has only one. In 189 reactions with no outer waters, ωB97M-V/def2-QZVPPD was 2.9 kJ/mol from the main method on average (4.2% of their free energies' mean size). In 189 reactions with no outer waters, ωB97M-V by Psi4 was 0.9 kJ/mol from the main method on average (1.3% of their free energies' mean size).", "runs": "The runs below include those on rival forms, whose warnings needn't apply to the forms that are used."}, "results": [{"model": "with 12 outer waters", "equation": "[CdCl₃(H₂O)₃]⁻ + Cl⁻ ⇌ [CdCl₄]²⁻ + 3 H₂O", "known_error": "Against 553 binding constants that were measured, or follow from measured constants, ωB97M-V's values with 12 outer waters were 2.5 powers of ten off on average (50% of their mean size), with a mean error of +1.8. The other methods' average misses were: PBE0-D3(BJ) 3.3, r²SCAN-D4 2.9, CCSD(T) 2.5 (on 131). Between like-charged cases that differ only in the ion or the ligand, the 2741 changes were off by 67% of their measured mean size, and 92% of the 1754 of a power of ten or more had the right sign. Within one oxidation state, the 2708 changes were off by 67% of their measured mean size, and 92% of the 1736 of a power of ten or more had the right sign. The check of ωB97M-V, whose marks were 2 powers of ten, 50% and 85%, was missed. For the 270 with a ligand that we class, like this one, as binding by one donor, the mean error was +0.3, with a standard deviation of 1.9. For the 12 with this case's charges, the mean error was −0.8, with a standard deviation of 2.0. For the 25 with this ion, the mean error was +1.1, with a standard deviation of 2.6. For the 39 with this ligand, the mean error was −1.0, with a standard deviation of 2.0.", "scatter": "Independent searches of one solute's outer waters scatter by about 6 kJ/mol, which here is a standard deviation of about 1.5 in the value.", "log₁₀ K of binding": {"ωB97M-V": -1.9, "PBE0-D3(BJ)": 0.9, "r²SCAN-D4": -3.3, "CCSD(T)": 0.6}, "agreement": "The 4 methods differ in sign, and span 4.2, or 221% of ωB97M-V's value. They share the structures and the model of the water, whose errors aren't in that spread."}, {"model": "with no outer waters", "equation": "[CdCl₃(H₂O)₃]⁻ + Cl⁻ ⇌ [CdCl₄]²⁻ + 3 H₂O", "known_error": "Against 553 binding constants that were measured, or follow from measured constants, ωB97M-V's values with no outer waters were 9.3 powers of ten off on average (185% of their mean size), with a mean error of +9.3. The other methods' average misses were: PBE0-D3(BJ) 10.0, r²SCAN-D4 10.1, LC-ωPBE-D3(BJ) 10.4, CCSD(T) 9.1 (on 188). Between like-charged cases that differ only in the ion or the ligand, the 2741 changes were off by 121% of their measured mean size, and 93% of the 1754 of a power of ten or more had the right sign. Within one oxidation state, the 2708 changes were off by 120% of their measured mean size, and 93% of the 1736 of a power of ten or more had the right sign. The check of ωB97M-V, whose marks were 2 powers of ten, 50% and 85%, was missed. For the 270 with a ligand that we class, like this one, as binding by one donor, the mean error was +6.9, with a standard deviation of 5.1. For the 12 with this case's charges, the mean error was +3.5, with a standard deviation of 5.4. For the 25 with this ion, the mean error was +6.9, with a standard deviation of 4.5. For the 39 with this ligand, the mean error was +8.3, with a standard deviation of 4.2.", "log₁₀ K of binding": {"ωB97M-V": 9.9, "PBE0-D3(BJ)": 11.6, "r²SCAN-D4": 9.5, "LC-ωPBE-D3(BJ)": 12.0, "CCSD(T)": 12.4}, "agreement": "The 5 methods agree in sign, and span 2.9, or 29% of ωB97M-V's value. They share the structures and the model of the water, whose errors aren't in that spread.", "in_another_continuum": {"ωB97M-V in C-PCM": 6.5}}], "free_energy's_parts_kJ_per_mol": {"ωB97M-V energy in a vacuum": 225.8, "ωB97M-V SMD solvation": -233.0, "B3LYP-D4 nuclear motion, with spin and symmetry": -49.6, "total with no outer waters": -56.8, "ωB97M-V change to the model with outer waters": 67.4, "total with 12 outer waters": 10.7}, "species": [{"species": "[CdCl₃(H₂O)₃]⁻", "spin": "singlet", "coordination_number": 6, "shape": "distorted octahedral", "opposite_each_other": ["Cl and H₂O", "Cl and H₂O", "Cl and H₂O"], "bonds_to_the_centre": [{"donor": "Cl", "B3LYP-D4_lengths_Å": [2.555, 2.558, 2.562], "ωB97M-V_bond_orders": [0.21, 0.2, 0.2]}, {"donor": "H₂O", "B3LYP-D4_lengths_Å": [2.501, 2.511, 2.512], "ωB97M-V_bond_orders": [0.06, 0.06, 0.06]}], "ωB97M-V_charges_e": {"Cd": 1.46, "Cl, on average": -0.84, "H₂O, on average": 0.02}, "most_positive_proton": {"on": "O", "ωB97M-V_charge_e": 0.417, "B3LYP-D4_bond_length_Å": 0.971}, "ωB97M-V_levels_eV": {"highest filled": -9.582, "lowest empty": 0.578}, "ωB97M-V_dipole_D": 9.46, "ωB97M-V_SMD_solvation_energy_kJ_per_mol": -270.3, "CCSD_T1_diagnostic": 0.0098, "B3LYP-D4_zero_point_energy_kJ_per_mol": 192.2, "symmetry_number": 3, "searched": {"relaxations by the learned potential": 352, "constitutions ranked by DFT": 12, "forms that DFT began to relax": 10}, "other_forms": [{"form": "[CdCl₃(H₂O)₂]⁻", "spin": "singlet", "shape": "trigonal bipyramidal", "donors": {"Cl": 3, "H₂O": 2}, "free_energy_above_it_with_no_outer_waters_kJ_per_mol": {"ωB97M-V": -15.6, "PBE0-D3(BJ)": -20.3, "r²SCAN-D4": -13.6, "LC-ωPBE-D3(BJ)": -21.5}}, {"form": "[CdCl₃(H₂O)]⁻", "spin": "singlet", "shape": "tetrahedral", "donors": {"Cl": 3, "H₂O": 1}, "free_energy_above_it_with_no_outer_waters_kJ_per_mol": {"ωB97M-V": -22.8, "PBE0-D3(BJ)": -30.9, "r²SCAN-D4": -18.7, "LC-ωPBE-D3(BJ)": -32.9}}], "forms_compared_with_outer_waters": {"about": "Each is from its own search, and as DFT left it. Their free energies are by ωB97M-V and the learned potential's vibrations, and are unsure by about 10 kJ/mol. ", "forms": [{"form": "[CdCl₃(H₂O)₃]⁻", "spin": "singlet", "shape": "octahedral", "donors": {"Cl": 3, "H₂O": 3}, "free_energy_kJ_per_mol": 0}, {"form": "[CdCl₃(H₂O)]⁻", "spin": "singlet", "shape": "tetrahedral", "donors": {"Cl": 3, "H₂O": 1}, "free_energy_kJ_per_mol": 8}, {"form": "[CdCl₃(H₂O)₂]⁻", "spin": "singlet", "shape": "trigonal bipyramidal", "donors": {"Cl": 3, "H₂O": 2}, "free_energy_kJ_per_mol": 18}]}, "its_clusters_with_outer_waters": [{"hydrogen_bonds_given_to_the_outer_waters": 6, "hydrogen_bonds_taken_from_them": 9, "ωB97M-V_charge_on_them_e": -0.14, "B3LYP-D4_bonds_to_the_centre_Å": {"Cl": [2.634, 2.639, 2.651], "H₂O": [2.394, 2.409, 2.412]}, "ωB97M-V_chemical_potential_less_that_with_no_outer_waters_kJ_per_mol": -14.1}]}, {"species": "Cl⁻", "spin": "singlet", "ωB97M-V_most_negative_donor's_charge_e": -1.0, "ωB97M-V_levels_eV": {"highest filled": -8.9, "lowest empty": 2.17}, "ωB97M-V_dipole_D": 0.0, "ωB97M-V_SMD_solvation_energy_kJ_per_mol": -269.7, "CCSD_T1_diagnostic": 0.0066, "B3LYP-D4_zero_point_energy_kJ_per_mol": 0.0, "symmetry_number": 1, "its_clusters_with_outer_waters": [{"hydrogen_bonds_given_to_the_outer_waters": 0, "hydrogen_bonds_taken_from_them": 4, "ωB97M-V_charge_on_them_e": -0.25, "ωB97M-V_chemical_potential_less_that_with_no_outer_waters_kJ_per_mol": -32.2}, {"hydrogen_bonds_given_to_the_outer_waters": 0, "hydrogen_bonds_taken_from_them": 4, "ωB97M-V_charge_on_them_e": -0.27, "ωB97M-V_chemical_potential_less_that_with_no_outer_waters_kJ_per_mol": -30.5}, {"hydrogen_bonds_given_to_the_outer_waters": 0, "hydrogen_bonds_taken_from_them": 4, "ωB97M-V_charge_on_them_e": -0.26, "ωB97M-V_chemical_potential_less_that_with_no_outer_waters_kJ_per_mol": -31.9}]}, {"species": "[CdCl₄]²⁻", "spin": "singlet", "coordination_number": 4, "shape": "tetrahedral", "bonds_to_the_centre": [{"donor": "Cl", "B3LYP-D4_lengths_Å": [2.521, 2.521, 2.521, 2.522], "ωB97M-V_bond_orders": [0.21, 0.21, 0.21, 0.21]}], "ωB97M-V_charges_e": {"Cd": 1.41, "Cl, on average": -0.85}, "ωB97M-V_levels_eV": {"highest filled": -9.589, "lowest empty": 0.928}, "ωB97M-V_dipole_D": 0.05, "ωB97M-V_SMD_solvation_energy_kJ_per_mol": -680.6, "CCSD_T1_diagnostic": 0.0089, "B3LYP-D4_zero_point_energy_kJ_per_mol": 7.5, "B3LYP-D4_symmetric_stretch_of_the_bonds_to_the_centre_cm⁻¹": 234, "symmetry_number": 12, "searched": {"relaxations by the learned potential": 352, "constitutions ranked by DFT": 7, "forms that DFT began to relax": 4}, "B3LYP-D4_harmonic_wavenumbers_cm⁻¹": "61 62 74 74 76 224 224 224 234", "B3LYP-D4_atoms_Å": "Cd 0.000 0.000 0.000; Cl 1.440 -1.931 -0.746; Cl -1.341 -0.693 2.020; Cl -1.566 0.639 -1.870; Cl 1.461 1.969 0.589", "its_clusters_with_outer_waters": [{"hydrogen_bonds_given_to_the_outer_waters": 0, "hydrogen_bonds_taken_from_them": 10, "ωB97M-V_charge_on_them_e": -0.46, "B3LYP-D4_bonds_to_the_centre_Å": {"Cl": [2.51, 2.51, 2.542, 2.545]}, "ωB97M-V_chemical_potential_less_that_with_no_outer_waters_kJ_per_mol": -5.3}], "the_first_cluster's_B3LYP-D4_atoms_Å": "Cd 0.000 0.000 0.000; Cl 2.211 -0.827 -0.853; Cl -0.434 -0.564 2.443; Cl -1.839 -1.066 -1.336; Cl 0.159 2.535 -0.097; O -1.675 5.287 -4.134; H -2.169 5.813 -3.488; H -1.558 4.408 -3.702; O -3.516 1.659 -1.811; H -3.420 2.087 -0.919; H -3.121 0.772 -1.691; O -1.731 -0.268 -6.303; H -2.661 -0.039 -6.162; H -1.288 -0.049 -5.446; O -3.395 0.744 2.410; H -2.513 0.325 2.483; H -3.599 1.042 3.310; O 2.505 -1.847 3.268; H 1.576 -1.558 3.206; H 2.997 -1.107 2.837; O 3.642 0.279 1.886; H 3.314 0.007 1.006; H 2.990 0.955 2.188; O 2.437 -3.521 1.016; H 2.346 -2.819 0.344; H 2.484 -3.015 1.859; O -3.026 2.801 0.607; H -2.055 2.839 0.506; H -3.174 2.095 1.282; O -1.310 2.792 -2.993; H -2.166 2.437 -2.641; H -0.752 2.859 -2.194; O -0.427 0.327 -3.950; H -0.685 1.240 -3.679; H -0.793 -0.229 -3.236; O -6.117 1.557 -2.734; H -5.185 1.600 -2.412; H -6.117 2.076 -3.552; O 1.632 1.996 2.801; H 0.982 1.287 2.969; H 1.289 2.423 1.994"}], "run_times": ["a search by a learned potential (OrbMol-v2, with a cheap continuum), with single points by B3LYP-D4 in C-PCM water in PySCF, 3 runs (3 to 13 atoms): 18 to 111 s each on 8 vCPUs (AMD EPYC).", "relaxation of the likeliest forms by B3LYP-D4 in C-PCM water, in PySCF, 3 runs (11 to 13 atoms): 224 to 271 s each on 8 vCPUs (AMD EPYC).", "a search by a learned potential (OrbMol-v2, with a cheap continuum), with single points and forces by B3LYP-D4 in C-PCM water in PySCF, 2 runs (14 to 16 atoms): 132 to 139 s each on 8 vCPUs (AMD EPYC, Intel Xeon).", "relaxation of the likeliest forms by B3LYP-D4 in C-PCM water, in PySCF, 2 runs (3 to 5 atoms): 17 to 33 s each on 4 vCPUs (AMD EPYC).", "vibrations by B3LYP-D4 in C-PCM water, in PySCF, 4 runs (3 to 10 atoms): 5 to 321 s each on 4 vCPUs (AMD EPYC, Intel Xeon).", "def2-TZVPD single points in PySCF, in four functionals in SMD water, and in ωB97M-V also in C-PCM and a vacuum, 7 runs (1 to 13 atoms): 9 to 240 s each on 4 vCPUs (AMD EPYC).", "vibrations by B3LYP-D4 in C-PCM water, in PySCF (13 atoms): 135 s on 16 vCPUs (AMD EPYC).", "a search for forms with more bound waters by a learned potential (OrbMol-v2, with a cheap continuum), with single points by B3LYP-D4 in C-PCM water in PySCF, 2 runs (11 to 16 atoms): 42 to 63 s each on 8 vCPUs (AMD EPYC, Intel Xeon).", "a search of outer waters by a learned potential (OrbMol-v2, with a cheap continuum), 8 runs (37 to 49 atoms): 419 to 927 s each on 32 vCPUs (AMD EPYC).", "relaxation with outer waters by B3LYP-D4 in C-PCM water, in PySCF, 8 runs (37 to 49 atoms): 310 to 946 s each on 16 vCPUs (AMD EPYC, Intel Xeon).", "def2-TZVPD single points in PySCF, in three functionals in SMD water, 5 runs (41 to 49 atoms): 729 to 1,222 s each on 16 vCPUs (AMD EPYC, Intel Xeon).", "vibrations with outer waters by B3LYP-D4 in C-PCM water, in PySCF, 6 runs (37 to 49 atoms): 642 to 1,816 s each on 32 vCPUs (AMD EPYC, Intel Xeon).", "single point by B3LYP-D4 in C-PCM water, in PySCF (1 atoms): 11 s on 4 vCPUs (AMD EPYC).", "def2-TZVPD single points in PySCF, in three functionals in SMD water, 3 runs (37 atoms): 535 to 639 s each on 8 vCPUs (AMD EPYC, Intel Xeon)."]}